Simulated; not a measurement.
{"formula": "Ba2YbTaO6", "space_group": "Fm-3m", "property": "relaxed structure and ground state", "method": {"name": "HSEsol", "program": "dft", "in_general": "The crystal is relaxed with density functional theory in a plane-wave PAW code, using HSEsol, a hybrid of PBEsol with a quarter of exact exchange at short range, with spin. DFT starts from a learned potential's guess (PET-MAD or PET-OMat) where that lies near the starting structure, and from the starting structure too where the guess goes far. A few collinear magnetic orders are tried wherever a moment survives, and the relaxation keeps the starting symmetry unless such an order lowers it. All this is at 0 K, for perfectly ordered crystals, without zero-point energy, spin–orbit coupling, a Hubbard U or long-range dispersion forces. Here r²SCAN relaxes each crystal first and searches its magnetic orders. HSEsol then relaxes it again on a coarser k-mesh, and its energy is corrected to the usual mesh by the change that r²SCAN shows between the two. In HSE06, where we tested it, that leaves an error of about 2 meV per atom in an insulator, and up to 20 in a metal. Where both functionals give a crystal no moments and a gap of over 0.15 eV, and r²SCAN shows that the coarser mesh displaces its structure, that is corrected in the same way.", "caveats": ["HSEsol keeps HSE06's screening length, which HSE06's authors chose partly by its agreement with 13 solids' measured band gaps, and this crystal may have been among them."]}, "notes": ["Yb's 4f electrons are in the valence. Functionals often place such levels poorly, and we haven't tested HSEsol on them."], "values": {"volume_Å3_per_atom": 14.44, "density_g_per_cm3": 8.34, "formation_energy_eV_per_atom": -3.315, "band_gap_eV": 4.96, "least_direct_gap_eV": 5.01, "magnetic_order": "ferromagnetic", "net_spin_moment_μB_per_formula_unit": 1.0, "largest_atomic_spin_moment_μB": 0.98}, "structure": {"cell": {"a": 8.327}, "sites": [["Ba", "8c", 0.25, 0.25, 0.25], ["Yb", "4a", 0, 0, 0], ["Ta", "4b", 0.5, 0.5, 0.5], ["O", "24e", 0.2625, 0, 0]], "relaxed_in": "HSEsol", "starting_structure": "a measured one from the Crystallography Open Database", "before_relaxation": {"space_group": "Fm-3m", "cell": {"a": 8.39}, "sites": [["Ba", "8c", 0.25, 0.25, 0.25], ["Yb", "4a", 0, 0, 0], ["Ta", "4b", 0.5, 0.5, 0.5], ["O", "24e", 0.263, 0, 0]]}}, "measured": ["Measured at an unlisted temperature: a = 8.390 Å (Taira and Hinatsu, Journal of Solid State Chemistry 150, 31, 2000; COD 1522005). The relaxed volume is 2.2% smaller. In the measured cell, the relaxed fractional coordinates put every atom within 0.01 Å of its measured place."], "notes_on_the_results": {"notes": ["Relaxed Ba₂YbTaO₆: space group Fm-3m, 10 atoms in the primitive cell, 14.44 Å³ per atom, 8.34 g/cm³", "Neighbours: Ba has 12 O at 2.95 Å [BaO₁₂ cuboctahedron]. Yb has 6 O at 2.19 Å [YbO₆ octahedron]. Ta has 6 O at 1.98 Å [TaO₆ octahedron]. O has 1 Ta at 1.98 Å, 1 Yb at 2.19 Å and 4 Ba at 2.95 Å. The shortest Ba–Yb distance is 3.61 Å and Ba–Ta 3.61 Å.", "Formation energy: −3.315 eV per atom, from bcc Ba (space group Im-3m), fcc Yb (space group Fm-3m), bcc Ta (space group Im-3m) and O₂ molecules.", "Magnetism: undecided, since HSEsol can't rank its best parallel and opposed orders. The results here are for the one that is ferromagnetic, with a net moment of 1.00 μB per formula unit (μ₀M = 0.081 T). The moments within atomic spheres, whose radii are about 0.4 of each atom's shortest bond and so grow with it, are Yb 0.98 μB. r²SCAN searched the magnetic orders from 11 collinear starts, and its best with opposed spins was then relaxed in HSEsol too. In HSEsol that lies within 0.1 meV per Yb of parallel spins, which is too little to rank them. In r²SCAN itself, the best order with opposed spins lies 1.1 meV per Yb above parallel spins.", "The d or f electrons can settle in several states. Started from orbitals that a U had ordered, they end 169 meV per atom lower than from the usual start, before HSEsol moves any atom, and that state is given. The U itself isn't in the result.", "r²SCAN had relaxed the crystal to 14.81 Å³ per atom.", "Band gap (HSEsol): 4.96 eV, indirect, from Γ to L. Both edges belong to the minority spin. The least direct gap within one spin is 5.01 eV, at Γ. On this structure r²SCAN's gap is 0.90 eV, and its least direct gap within one spin is 1.07 eV."]}, "run_times": {"this_calculation": ["r²SCAN single point, 17 runs: from 4 s (10 atoms, 5×5×5 k-mesh, light settings) to 2.8 min (20 atoms, 32 k-points, spin-polarised) on 4 vCPUs (Intel Xeon), summing to 12 min.", "r²SCAN single point, 5 runs (20 atoms, spin-polarised): from 16 s (64 k-points, light settings) to 1.8 min (147 k-points) on 16 vCPUs, summing to 5.3 min.", "r²SCAN relaxation, 3 runs (spin-polarised): from 27 s (10 atoms, 7×7×7 k-mesh, 6 steps) to 83 s (20 atoms, 150 k-points, 6 steps) on 16 vCPUs, summing to 2.5 min.", "HSEsol single point, with its SCF unconverged (10 atoms, 4×4×4 k-mesh, spin-polarised): 45 s on 16 vCPUs (AMD EPYC).", "HSEsol single point, 5 runs (spin-polarised): from 48 s (10 atoms, 4×4×4 k-mesh) to 19 min (20 atoms, 32 k-points) on 16 vCPUs, summing to 35 min.", "PBEsol+U single point, 4 runs (spin-polarised): from 9 s (10 atoms, 16 k-points) to 5.7 min (20 atoms, 15 k-points) on 4 vCPUs (Intel Xeon), summing to 6.6 min.", "HSEsol relaxation, 2 runs (spin-polarised, 5 steps): 2.8 min (10 atoms, 4×4×4 k-mesh) and 17 min (20 atoms, 32 k-points) on 16 vCPUs (AMD EPYC).", "r²SCAN single point with band energies, 2 runs (10 atoms, 7×7×7 k-mesh, spin-polarised): 11 s (bands at 48 k-points) and 12 s (bands at 102 k-points) on 16 vCPUs (AMD EPYC).", "HSEsol single point with band energies, 2 runs (10 atoms, 4×4×4 k-mesh, bands at 3 k-points, spin-polarised): 67 to 84 s each on 16 vCPUs (AMD EPYC).", "Together these used 19 vCPU-hours."]}}